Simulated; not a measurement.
{"formula": "InGaF6", "space_group": "P-31c", "property": "infrared spectrum", "method": {"name": "r²SCAN, from the harmonic vibrations at Γ and the Born charges", "program": "dft", "known_error": "In our tests of r²SCAN on 200 measured infrared and Raman lines of 41 crystals, half of the frequencies were within 1.6% and nine in ten within 7%, soft ones worst, but no intensity was compared with a measurement."}, "notes": ["By symmetry, the optical modes are 3A1g + 7Eg, seen in Raman spectra alone; 4A2u + 8Eu, seen in infrared spectra alone; and 4A1u + 4A2g, seen in neither.", "Only a few kinds of bond are examined in naming a mode's motion, so it may also stretch others.", "The lines are at their harmonic, transverse frequencies. Stability away from Γ wasn't calculated. Intensities are areas, averaged over directions and for a mole of the formula as it's written. A relative one has the largest as 100, and is null where symmetry forbids the line. Brackets give the direction of the field that is absorbed. Only the main shares of the kinetic energy are given.", "The remaining notes are on the crystal's structure and ground state.", "The gap of a halide in r²SCAN is typically 25 to 35% too narrow, by our tests."], "caution": "Some of these results are doubtful; see the notes after them.", "values": {"infrared_active_lines": 12, "strongest_line_cm-1": 525, "its_intensity_km_per_mol": 463, "total_intensity_km_per_mol": 1993, "highest_polar_longitudinal_frequency_cm-1": 628, "lines": [{"frequency_cm-1": 96, "symmetry": "Eg", "relative_intensity": null, "raman_active": true, "kinetic_energy": "F 54%, In 46%"}, {"frequency_cm-1": 111, "symmetry": "Eu (⊥ c)", "relative_intensity": 4, "raman_active": false, "kinetic_energy": "F 68%, Ga 32%"}, {"frequency_cm-1": 127, "symmetry": "A2g", "relative_intensity": null, "raman_active": false, "kinetic_energy": "In 60%, F 40%"}, {"frequency_cm-1": 153, "symmetry": "Eg", "relative_intensity": null, "raman_active": true, "kinetic_energy": "F 99%"}, {"frequency_cm-1": 158, "symmetry": "A1u", "relative_intensity": null, "raman_active": false, "kinetic_energy": "F 57%, Ga 43%"}, {"frequency_cm-1": 161, "symmetry": "Eu (⊥ c)", "relative_intensity": 36, "raman_active": false, "kinetic_energy": "F 72%, In 19%"}, {"frequency_cm-1": 166, "symmetry": "A2u (∥ c)", "relative_intensity": 29, "raman_active": false, "kinetic_energy": "F 65%, In 34%"}, {"frequency_cm-1": 187, "symmetry": "Eu (⊥ c)", "relative_intensity": 2, "raman_active": false, "kinetic_energy": "F 59%, In 23%, Ga 18%"}, {"frequency_cm-1": 188, "symmetry": "Eg", "relative_intensity": null, "raman_active": true, "kinetic_energy": "F 60%, In 40%"}, {"frequency_cm-1": 209, "symmetry": "Eu (⊥ c)", "relative_intensity": 2, "raman_active": false, "kinetic_energy": "F 73%, Ga 26%"}, {"frequency_cm-1": 216, "symmetry": "A2u (∥ c)", "relative_intensity": 26, "raman_active": false, "kinetic_energy": "F 67%, Ga 33%"}, {"frequency_cm-1": 240, "symmetry": "A2g", "relative_intensity": null, "raman_active": false, "kinetic_energy": "F 94%"}, {"frequency_cm-1": 248, "symmetry": "A1g", "relative_intensity": null, "raman_active": true, "kinetic_energy": "F 100%"}, {"frequency_cm-1": 288, "symmetry": "A1u", "relative_intensity": null, "raman_active": false, "kinetic_energy": "F 98%"}, {"frequency_cm-1": 295, "symmetry": "Eg", "relative_intensity": null, "raman_active": true, "kinetic_energy": "F 100%"}, {"frequency_cm-1": 306, "symmetry": "A1g", "relative_intensity": null, "raman_active": true, "kinetic_energy": "F 100%"}, {"frequency_cm-1": 318, "symmetry": "A2g", "relative_intensity": null, "raman_active": false, "kinetic_energy": "F 74%, In 26%"}, {"frequency_cm-1": 319, "symmetry": "Eu (⊥ c)", "relative_intensity": 68, "raman_active": false, "kinetic_energy": "F 60%, Ga 40%"}, {"frequency_cm-1": 322, "symmetry": "Eg", "relative_intensity": null, "raman_active": true, "kinetic_energy": "F 94%"}, {"frequency_cm-1": 337, "symmetry": "A1u", "relative_intensity": null, "raman_active": false, "kinetic_energy": "F 62%, Ga 38%"}, {"frequency_cm-1": 345, "symmetry": "Eu (⊥ c)", "relative_intensity": 16, "raman_active": false, "kinetic_energy": "F 51%, Ga 34%"}, {"frequency_cm-1": 353, "symmetry": "A2u (∥ c)", "relative_intensity": 0, "raman_active": false, "kinetic_energy": "F 44%, Ga 33%, In 23%"}, {"frequency_cm-1": 408, "symmetry": "Eg", "relative_intensity": null, "raman_active": true, "kinetic_energy": "F 100%", "motion": "stretches Ga–F"}, {"frequency_cm-1": 468, "symmetry": "Eg", "relative_intensity": null, "raman_active": true, "kinetic_energy": "F 93%", "motion": "stretches Ga–F"}, {"frequency_cm-1": 494, "symmetry": "Eu (⊥ c)", "relative_intensity": 50, "raman_active": false, "kinetic_energy": "F 89%", "motion": "stretches Ga–F"}, {"frequency_cm-1": 525, "symmetry": "A2u (∥ c)", "relative_intensity": 100, "raman_active": false, "kinetic_energy": "F 86%", "motion": "stretches Ga–F"}, {"frequency_cm-1": 533, "symmetry": "Eu (⊥ c)", "relative_intensity": 98, "raman_active": false, "kinetic_energy": "F 89%", "motion": "stretches Ga–F"}, {"frequency_cm-1": 617, "symmetry": "A1g", "relative_intensity": null, "raman_active": true, "kinetic_energy": "F 100%", "motion": "stretches Ga–F"}, {"frequency_cm-1": 620, "symmetry": "A2g", "relative_intensity": null, "raman_active": false, "kinetic_energy": "F 92%", "motion": "stretches Ga–F"}, {"frequency_cm-1": 622, "symmetry": "A1u", "relative_intensity": null, "raman_active": false, "kinetic_energy": "F 83%, Ga 17%", "motion": "stretches Ga–F"}]}, "structure": {"cell": {"a": 4.991, "c": 9.335}, "sites": [["In", "2c", "1/3", "2/3", 0.25], ["Ga", "2b", 0, 0, 0], ["F", "12i", 0.0145, 0.3153, 0.1179]], "relaxed_in": "r²SCAN", "starting_structure": "a calculated one from the Alexandria database"}, "ground_state": {"method": "r²SCAN", "program": "dft", "energy_above_hull_meV_per_atom": 7, "magnetic_order": "none"}, "notes_on_the_results": {"notes": ["The second strongest line, at 533 cm⁻¹, is 98% as strong as the strongest, so a small error could make them change places.", "The Born charges, as means over directions and each element's atoms, are 3.28 for In, 3.20 for Ga and −1.08 for F. A line's dipole needn't follow from the mean Born charges, since their principal values run from −1.75 to −0.73 for F.", "The remaining notes are on the crystal's structure and ground state.", "The crystal lies 7 meV per atom above another structure of this formula, one from Alexandria in space group R-3."]}, "run_times": {"this_property": ["r²SCAN DFPT Γ-point phonons, permittivity and Born charges with their ground state (16 atoms, 48 k-points, further k-points of its own for the field's response): 29 s on 16 vCPUs (Intel Xeon)."]}}